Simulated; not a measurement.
{"material": "amorphous SiO₂/largely crystalline HfO₂ with an oxide layer of 75% Yb and 25% Be", "family": "dipole layers between amorphous silica and largely crystalline hafnia", "design": {"dopant": "Be", "codopant": "Yb", "share": 75}, "added_cations_1e14_per_cm2": {"Be": 1.81, "Yb": 5.44}, "method": "Learned potentials made this structure. NEP89 quenched the two films, and PET-MAD relaxed them, and then, with every mass set to 25 u, melted the middle of the stack at 5000 K, held it at 3200 K for 4.5 ps, cooled it to 1400 K in 9 ps and then to 100 K, and relaxed it. r²SCAN in VASP at 420 eV (PAW, Γ point, dipole correction) then relaxed it for up to 12 steps, towards 0.12 eV/Å. Atoms tagged 0 stayed where the potentials put them, and those tagged 2 moved as one body. A threshold shift is the vacuum step of a blank, which is the same stack with a layer of HfO₂, less this stack's. The learned potential is poor for open 4f shells, so it melted Lu in place of Yb, and only the DFT relaxation tells the two apart. There Yb is trivalent, with its 4f electrons held in the core, so their levels are left out of the gap. Our DFT code has no PAW file of Eu, Gd or Yb with 4f in the core, so VASP calculated these cells. The undoped ones are our DFT code's.", "check_against_measurements": "This method missed its check: for six elements, differences between mean shifts were 0.32 V off, where 0.25 was allowed and predicting no change gives 0.44. That supports a large change's direction, and not its size. The other quantities are unchecked. No measured shift was compared for Be. No measured shift was compared for Yb.", "limits": "There is no silicon channel, gate metal or fixed charge, and the layer was put at the interface by hand. The potentials have no explicit long-range electrostatics. PET-MAD's energies favour large dipoles more than r²SCAN's do, so it probably exaggerates differences between layers. The slab's free faces can set its gap. The melt's height is fixed by an assumed volume for each oxide, which the added thickness mostly repeats.", "note": "This is one small glass. Its step scatters from glass to glass by 0.6 to 1.2 V, depending on the layer, so only the mean of many is a prediction. A state's shares are of its weight inside VASP's PAW spheres, and another division would give other shares.", "zero_of_the_shifts": "The blank only adds HfO₂ to HfO₂, which should shift nothing, yet its vacuum step lies 0.26 ± 0.05 V from that of the stack with no layer, for an unknown cause. So the zero of these shifts is unsure by about that much, and those from the blank were mostly more negative than the measured ones.", "threshold_shift_of_all_cells_V": {"mean": -0.31, "standard_error": 0.082, "cells": 125, "mean_from_the_stack_with_no_layer": -0.051}, "r2SCAN": {"vacuum_step_hafnia_less_silica_eV": -0.997, "slab_gap_eV": 3.844, "highest_filled_state_shares": {"O": 0.89, "Si": 0.0, "Hf": 0.08, "Yb": 0.02, "Be": 0.0}, "lowest_empty_state_shares": {"O": 0.22, "Si": 0.0, "Hf": 0.61, "Yb": 0.17, "Be": 0.0}, "threshold_shift_V": -0.431, "largest_force_left_eV_per_angstrom": 0.424, "dopants": {"Be": {"effective_coordination_number": 3.42, "oxygen_bond_angstrom": 1.605, "share_of_its_oxygens_on_Si": 0.86, "share_of_its_oxygens_on_Hf": 0.14}, "Yb": {"effective_coordination_number": 4.53, "oxygen_bond_angstrom": 2.156, "share_of_its_oxygens_on_Si": 0.48, "share_of_its_oxygens_on_Hf": 0.56}}, "Si_O_Si_bridges": 40, "oxygens_on_one_Si": 16, "O_O_bonds": 0}, "structure_from_the_learned_potentials": {"cell_angstrom": [10.5, 10.5, 29.0], "elements": "O Si Si Si O O O Si O O O Si Si O Si O Si Si Si O Si O O Si O O O Si Si O O O O O Si O O Si O O Si O O O O Si O O Si O O O O Si O Si O O O Si Si O O Si O O O O O O O O O O O O O O O Hf O O O Hf O O O Hf O O Hf O Hf O O O O Hf O O O Hf O O Hf O O Hf Hf Hf O O O Hf O Hf O O O O O Hf Hf Hf Hf O O O Hf Hf O O Hf O O O Hf Hf Hf O Hf O O O O O Yb Yb O Be O Yb O Be O O Yb O Yb O Yb O O", "tags": "0011110000011011100100011010011000111010011111001101010011111000110111101221211111121212122121112112222112212112212122121212211112221222112122211111111111111111111", "positions_angstrom": [[3.377, 3.662, 6.01], [4.443, 4.417, 6.994], [6.969, 6.309, 9.171], [2.053, 1.516, 11.145], [7.513, 6.557, 12.631], [0.755, 5.634, 11.614], [4.053, 10.207, 8.459], [3.452, 9.07, 7.456], [10.32, 10.194, 5.824], [0.429, 7.787, 7.107], [9.6, 4.135, 7.322], [4.464, 7.17, 14.469], [4.556, 0.107, 9.967], [0.727, 4.237, 5.366], [2.621, 4.766, 14.586], [3.498, 1.278, 10.413], [0.628, 7.249, 11.58], [1.226, 7.245, 8.455], [0.24, 4.218, 8.44], [4.566, 2.404, 13.386], [5.361, 7.169, 6.938], [0.87, 9.965, 8.279], [9.397, 2.346, 5.333], [8.166, 7.604, 11.565], [0.829, 1.147, 10.128], [4.699, 8.564, 6.552], [5.347, 2.763, 15.89], [9.644, 3.925, 5.735], [10.428, 0.563, 8.954], [1.759, 7.965, 12.523], [8.953, 0.132, 9.685], [4.219, 6.012, 6.871], [7.773, 5.666, 7.966], [6.551, 6.678, 5.946], [0.395, 4.046, 11.413], [4.563, 3.557, 11.053], [10.232, 3.842, 9.914], [0.819, 9.331, 6.778], [3.296, 6.736, 18.022], [2.749, 7.837, 8.294], [1.814, 3.294, 6.213], [8.121, 6.895, 10.111], [1.985, 0.673, 12.51], [4.739, 6.953, 12.862], [5.928, 4.614, 13.033], [4.555, 3.807, 12.617], [6.019, 4.172, 6.601], [0.948, 5.666, 8.552], [7.608, 0.032, 10.662], [6.192, 0.448, 9.926], [9.992, 1.498, 7.7], [9.691, 7.795, 12.033], [1.41, 1.772, 5.803], [4.54, 4.685, 9.907], [2.364, 9.515, 6.328], [7.235, 5.285, 6.456], [3.245, 4.646, 13.091], [1.721, 3.102, 11.45], [0.959, 7.73, 10.03], [7.674, 0.674, 13.636], [4.162, 2.241, 14.954], [4.112, 3.984, 8.519], [5.928, 7.349, 8.466], [10.37, 1.303, 6.119], [6.106, 5.204, 9.96], [9.796, 3.674, 12.531], [1.483, 3.366, 7.811], [7.462, 9.028, 11.309], [4.372, 9.377, 10.958], [8.589, 4.274, 15.51], [3.587, 5.894, 10.229], [8.346, 4.826, 5.34], [4.037, 8.719, 14.644], [3.406, 5.319, 21.85], [10.405, 0.068, 21.846], [6.933, 7.027, 17.772], [6.905, 7.846, 21.659], [3.414, 1.478, 18.008], [1.226, 0.063, 15.842], [3.438, 8.047, 19.503], [6.743, 1.513, 17.908], [1.574, 3.988, 19.882], [5.33, 9.214, 19.493], [10.406, 3.845, 23.235], [1.757, 6.687, 20.072], [8.654, 2.551, 23.607], [9.12, 0.184, 14.19], [1.655, 1.182, 22.129], [1.659, 9.185, 19.707], [5.155, 7.804, 23.615], [3.406, 3.843, 23.232], [6.5, 10.188, 14.212], [5.157, 1.18, 22.129], [9.211, 1.772, 16.542], [0.017, 6.783, 18.103], [3.911, 0.646, 15.066], [3.404, 2.592, 21.646], [6.944, 8.23, 16.151], [8.466, 9.186, 19.44], [1.659, 4.991, 23.666], [3.405, 0.065, 21.843], [8.656, 6.437, 22.146], [1.655, 2.551, 23.6], [5.161, 6.676, 19.964], [9.759, 10.372, 16.084], [8.656, 10.248, 23.663], [10.406, 5.321, 21.854], [6.964, 8.005, 19.647], [10.405, 9.1, 23.242], [1.799, 0.054, 18.196], [0.08, 4.059, 17.756], [5.156, 2.55, 23.601], [10.398, 2.596, 21.648], [6.953, 2.772, 19.541], [5.156, 4.99, 23.665], [10.265, 8.275, 19.472], [10.397, 7.848, 21.66], [8.653, 7.805, 23.621], [1.456, 1.433, 19.724], [6.904, 2.594, 21.647], [2.856, 3.226, 15.227], [8.655, 1.184, 22.132], [10.291, 2.84, 19.622], [5.158, 6.432, 22.143], [6.907, 3.843, 23.234], [8.618, 6.69, 19.989], [5.16, 1.394, 19.997], [10.439, 9.817, 17.974], [5.057, 0.273, 18.24], [3.406, 9.099, 23.238], [6.908, 5.319, 21.851], [1.657, 10.246, 23.66], [3.371, 2.885, 19.493], [5.154, 10.246, 23.661], [1.653, 7.804, 23.613], [8.657, 4.992, 23.667], [7.297, 2.701, 16.314], [1.672, 5.489, 18.477], [6.906, 9.098, 23.241], [8.715, 1.56, 20.009], [1.656, 6.434, 22.143], [6.906, 0.066, 21.846], [3.403, 7.844, 21.658], [8.657, 4.028, 19.664], [5.768, 9.737, 16.564], [3.489, 6.054, 15.156], [2.285, 9.936, 14.07], [5.056, 5.381, 18.186], [7.731, 0.942, 12.014], [6.062, 6.148, 12.838], [7.477, 2.225, 14.234], [3.469, 7.625, 11.261], [3.415, 9.452, 17.936], [5.108, 10.054, 15.024], [5.959, 6.9, 15.059], [3.236, 4.229, 17.972], [8.044, 4.188, 13.436], [1.077, 4.991, 14.868], [0.01, 3.435, 15.76], [5.18, 3.877, 19.665], [8.739, 5.501, 18.156], [6.978, 4.147, 17.735], [8.798, 8.618, 16.018]]}, "structure_after_r2SCAN": {"cell_angstrom": [10.5, 10.5, 29.0], "elements": "O Si Si Si O O O Si O O O Si Si O Si O Si Si Si O Si O O Si O O O Si Si O O O O O Si O O Si O O Si O O O O Si O O Si O O O O Si O Si O O O Si Si O O Si O O O O O O O O O O O O O O O Hf O O O Hf O O O Hf O O Hf O Hf O O O O Hf O O O Hf O O Hf O O Hf Hf Hf O O O Hf O Hf O O O O O Hf Hf Hf Hf O O O Hf Hf O O Hf O O O Hf Hf Hf O Hf O O O O O Yb Yb O Be O Yb O Be O O Yb O Yb O Yb O O", "tags": "0011110000011011100100011010011000111010011111001101010011111000110111101221211111121212122121112112222112212112212122121212211112221222112122211111111111111111111", "positions_angstrom": [[3.377, 3.662, 6.01], [4.443, 4.417, 6.994], [6.979, 6.321, 9.168], [2.062, 1.576, 11.107], [7.492, 6.609, 12.569], [0.723, 5.681, 11.606], [4.053, 10.207, 8.459], [3.452, 9.07, 7.456], [10.32, 10.194, 5.824], [0.429, 7.787, 7.107], [9.6, 4.135, 7.322], [4.446, 7.304, 14.356], [4.562, 0.168, 9.949], [0.727, 4.237, 5.366], [2.602, 4.915, 14.555], [3.496, 1.346, 10.355], [0.619, 7.294, 11.589], [1.226, 7.245, 8.455], [0.24, 4.218, 8.44], [4.491, 2.51, 13.361], [5.361, 7.169, 6.938], [0.87, 9.965, 8.279], [9.397, 2.346, 5.333], [8.156, 7.67, 11.532], [0.834, 1.174, 10.109], [4.699, 8.564, 6.552], [5.306, 2.907, 15.832], [9.644, 3.925, 5.735], [10.428, 0.563, 8.954], [1.76, 8.02, 12.505], [8.957, 0.142, 9.667], [4.219, 6.012, 6.871], [7.773, 5.666, 7.966], [6.551, 6.678, 5.946], [0.382, 4.088, 11.416], [4.544, 3.614, 11.052], [10.21, 3.872, 9.92], [0.819, 9.331, 6.778], [3.237, 6.89, 17.905], [2.749, 7.837, 8.294], [1.814, 3.294, 6.213], [8.128, 6.959, 10.076], [1.997, 0.733, 12.473], [4.688, 7.072, 12.75], [5.862, 4.734, 13.038], [4.504, 3.919, 12.605], [6.019, 4.172, 6.601], [0.948, 5.666, 8.552], [7.598, 0.09, 10.621], [6.193, 0.498, 9.865], [9.992, 1.498, 7.7], [9.682, 7.859, 12.008], [1.41, 1.772, 5.803], [4.547, 4.72, 9.89], [2.364, 9.515, 6.328], [7.235, 5.285, 6.456], [3.182, 4.762, 13.045], [1.713, 3.154, 11.424], [0.985, 7.751, 10.03], [7.634, 0.804, 13.562], [4.101, 2.366, 14.932], [4.112, 3.984, 8.519], [5.928, 7.349, 8.466], [10.37, 1.303, 6.119], [6.124, 5.214, 9.955], [9.815, 3.741, 12.58], [1.483, 3.366, 7.811], [7.458, 9.095, 11.293], [4.384, 9.47, 10.979], [8.543, 4.408, 15.393], [3.607, 5.946, 10.177], [8.346, 4.826, 5.34], [4.036, 8.844, 14.592], [3.355, 5.481, 21.708], [10.354, 0.23, 21.705], [6.878, 7.174, 17.638], [6.853, 8.008, 21.518], [3.368, 1.622, 17.908], [1.178, 0.212, 15.744], [3.4, 8.194, 19.374], [6.701, 1.66, 17.8], [1.521, 4.144, 19.758], [5.295, 9.365, 19.372], [10.355, 4.007, 23.094], [1.703, 6.841, 19.942], [8.603, 2.713, 23.465], [9.074, 0.314, 14.125], [1.604, 1.343, 21.988], [1.617, 9.327, 19.581], [5.103, 7.965, 23.473], [3.355, 4.005, 23.091], [6.452, 10.327, 14.135], [5.106, 1.342, 21.988], [9.166, 1.912, 16.433], [-0.025, 6.937, 17.98], [3.872, 0.767, 15.062], [3.353, 2.754, 21.504], [6.907, 8.359, 16.017], [8.427, 9.325, 19.32], [1.608, 5.153, 23.525], [3.354, 0.227, 21.702], [8.604, 6.599, 22.005], [1.603, 2.713, 23.458], [5.112, 6.832, 19.835], [9.72, 10.513, 16.003], [8.604, 10.41, 23.522], [10.355, 5.483, 21.712], [6.919, 8.158, 19.518], [10.353, 9.262, 23.1], [1.757, 0.193, 18.098], [0.031, 4.215, 17.639], [5.104, 2.712, 23.46], [10.347, 2.758, 21.507], [6.913, 2.93, 19.417], [5.105, 5.152, 23.523], [10.222, 8.414, 19.351], [10.345, 8.009, 21.519], [8.602, 7.966, 23.48], [1.398, 1.591, 19.59], [6.853, 2.756, 21.505], [2.797, 3.363, 15.19], [8.604, 1.346, 21.99], [10.244, 3.003, 19.5], [5.106, 6.594, 22.001], [6.856, 4.005, 23.093], [8.565, 6.842, 19.854], [5.118, 1.544, 19.873], [10.401, 9.95, 17.867], [5.013, 0.421, 18.142], [3.354, 9.261, 23.097], [6.856, 5.481, 21.71], [1.605, 10.408, 23.519], [3.323, 3.046, 19.366], [5.103, 10.408, 23.52], [1.602, 7.966, 23.472], [8.606, 5.154, 23.526], [7.256, 2.846, 16.226], [1.62, 5.64, 18.358], [6.854, 9.26, 23.099], [8.667, 1.728, 19.881], [1.604, 6.595, 22.002], [6.855, 0.228, 21.705], [3.352, 8.006, 21.516], [8.612, 4.183, 19.533], [5.766, 9.862, 16.498], [3.514, 6.184, 15.094], [2.299, 10.037, 14.037], [5.015, 5.529, 18.059], [7.71, 1.046, 11.938], [6.028, 6.275, 12.864], [7.426, 2.355, 14.144], [3.402, 7.726, 11.119], [3.38, 9.608, 17.83], [5.088, 10.194, 14.975], [5.972, 7.026, 14.88], [3.185, 4.385, 17.865], [7.995, 4.303, 13.346], [1.07, 5.186, 14.858], [-0.021, 3.58, 15.638], [5.138, 4.019, 19.521], [8.685, 5.657, 18.024], [6.95, 4.291, 17.612], [8.744, 8.77, 15.928]]}, "run_times": ["melt and quench of 2 cells with the learned potential PET-MAD, 64 runs (163 atoms): 3,358 to 9,322 s each on 4 vCPUs (AMD EPYC).", "r²SCAN relaxation in VASP, 128 runs (163 atoms): 1,114 to 22,033 s each on 16 vCPUs (AMD EPYC, Intel Xeon).", "HSE06 single point in VASP, 4 runs (163 atoms): 1,211 to 2,397 s each on 16 vCPUs (AMD EPYC, Intel Xeon)."]}